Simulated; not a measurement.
{"fragment": "Ni(CH3C(CH2)CH3)Cl", "formula": "NiC4H8Cl", "face": "NiAl(110)", "about": "Part of a network of reactions for the thermal atomic layer deposition of NiAl on itself. The slab was cut from the crystal at rev-vdW-DF2's lattice (a = 2.881 Å), and is 6.2 Å thick, with its lowest 50% of atoms held and Al and Ni outermost. In rev-vdW-DF2 it had the lowest surface energy of 8 endings of 5 low-index faces that aren't polar, each in its smallest cell, at chemical potentials midway between those of the film's equilibria with its two neighbouring solids. In rev-vdW-DF2's tests of this slab with Cl, CO and an adatom, a finer k-mesh than the energies' moved an energy of adsorption by up to 0.02 eV (1.2%), a wider cell (where the site was the same) by 0.01 eV (1.1%), and more held layers by 0.04 eV (2.9%), where the percentages are of those energies' mean size.", "method": "Plane-wave PAW DFT. rev-vdW-DF2 made the structures and vibrations, from starts that learned potentials proposed, and r²SCAN+rVV10, optB88-vdW and RPBE are single points on those structures. optB88-vdW is close kin to rev-vdW-DF2, so their agreement shows little, and RPBE has no dispersion, so it binds large fragments too weakly. A star marks what is adsorbed. Each fragment is alone in its cell on a clean face, where a film that grows is crowded and rough. Energies are electronic, with no zero-point energy unless they say so. The slab is Al32Ni32, with its lowest 32 atoms held, in a cell of 0.94 nm² by 25 Å, with a dipole correction. Its k-mesh is 2×2 shifted for structures and 3×3 for energies, which are extrapolated from a Gaussian smearing of 0.2 eV. Each energy had a search for lower electronic states. rev-vdW-DF2's also tested for a magnet, and the other methods have spin only where it found one. Free molecules and solids were relaxed in rev-vdW-DF2 too, in cells and meshes of their own, and each method has one cutoff for them and the slab. Atoms count as bonded within 1.22 times the sum of their covalent radii plus 0.1 Å, and hollows of different stacking aren't told apart. Wavenumbers are with the slab held still, so by the reduced mass the stretch of a bond to one of its atoms is too low, by up to about half where that atom is much the lighter.", "search": "The learned potential PET-MAD relaxed 112 starts, which were made by docking it at random sites. It then tried 96 changes to the lowest. Another learned potential relaxed 144 more starts. DFT relaxed 5 of the proposed structures.", "known_errors": ["Against 9 binding energies of H, O and small molecules on Ru, Rh and Ir, derived from measurements, the mean absolute error was 0.33 eV (29% of the mean size) in rev-vdW-DF2, 0.49 (43%) in r²SCAN+rVV10, 0.33 (29%) in optB88-vdW and 0.29 (25%) in RPBE. In rev-vdW-DF2, all of them were too strong. RPBE's error is mostly that of NH₃ and two alkanes, which it binds too weakly or not at all. In rev-vdW-DF2, 7 differences between them of over 0.2 eV (0.61 on average) were 25% off, and 100% had the right sign. So rev-vdW-DF2 missed our pass mark (0.2 eV and 25%, with differences under 50% off and 85% right in sign). Trends between faces are barely tested. No measured case had a halogen, a precursor or a large ligand, or was on Mo or a compound.", "In all 26 whole reactions that were checked against tabulated enthalpies (of metal halides, carbonyls and RuO₄), all four methods put the way from the gaseous precursor to the film too far uphill, by a mean 1.6 to 1.9 eV a molecule (47% to 57% of the mean size). Their spread doesn't show this error, and how it's shared among the steps is unknown.", "A random 75 early fragments were searched again, about three times as hard and from another seed. In rev-vdW-DF2 that found a state over 0.1 eV lower (3% of a mean formation energy) in 6 of them, by at most 0.8 eV. The larger ones among them had had about 50 to 65 starts on PET-MAD, where later ones have 112."], "first_starts_that_became_something_else_on_PET-MAD": {"Ni(CH3C(CH2)CH3)* + Cl*": 20, "NiH(CH3C(CH)CH3)Cl*": 1}, "formation_energy_eV": {"reaction": "Ni(solid) + 4 CH4(g) + HCl(g) → Ni(CH3C(CH2)CH3)Cl* + 4.5 H2(g)", "rev-vdW-DF2": 1.57, "r²SCAN+rVV10": 1.89, "optB88-vdW": 1.43, "RPBE": 2.97, "range": "1.54 eV, 78% of their mean size (0.46 eV without RPBE)", "signs": "agree"}, "in_rev-vdW-DF2": {"bonded": "Ni to 2 Al and 2 Ni; Cl to 1 Al", "bonds_to_the_slab_Å": {"Ni1–Al(s)": [2.41, 2.79], "Ni1–Ni(s)": [2.48, 2.49], "Cl14–Al(s)": [2.31]}, "own_bonds_Å": {"Ni1–C2": 2.04, "Ni1–C5": 2.02, "C2–C5": 1.42, "C5–C6": 1.51, "C5–C10": 1.51, "Ni1–Cl14": 2.28}, "bader_charge_e": -0.89, "bader_charges_e": {"Ni1": -0.02, "C2": -0.24, "C5": -0.07, "C6": 0.03, "C10": 0.03, "Cl14": -0.71}, "work_function_eV": {"clean": 4.89, "with_it": 4.36}, "d_band_centre_of_the_bonded_atoms_when_clean_eV": -1.53, "largest_move_of_a_slab_atom_Å": 0.15, "poses_and_their_eV_above_it_on_the_structures_mesh": [["Ni to 2 Al and 2 Ni; Cl to 1 Al", 0.0], ["Ni to 2 Al and 2 Ni; Cl to 1 Al", 0.17], ["Ni to 2 Al and 1 Ni; Cl to 1 Al", 0.22], ["Ni to 2 Al and 2 Ni; Cl to 1 Ni", 0.28]], "structure_Å": "Ni1 0.00 0.00 1.75; C2 1.48 -1.03 2.70; H3 2.50 -0.65 2.52; H4 1.40 -2.12 2.61; C5 0.66 -0.35 3.63; C6 -0.38 -1.13 4.41; H7 -1.23 -0.50 4.69; H8 0.08 -1.50 5.35; H9 -0.75 -2.00 3.85; C10 1.13 0.93 4.25; H11 0.29 1.59 4.52; H12 1.68 0.71 5.18; H13 1.81 1.49 3.59; Cl14 -1.77 1.25 2.45; Al(s) -1.87 1.31 0.15; Al(s) 1.42 -1.02 0.10; Ni(s) 0.66 1.42 -0.17; Ni(s) -1.13 -1.11 -0.17"}, "run_times": ["a search for a fragment's poses with the learned potential PET-MAD (78 atoms): 534 s on 16 vCPUs (AMD EPYC).", "relaxations with a learned potential, and not DFT (78 atoms): 33 s on one shared H100.", "rev-vdW-DF2 relaxation of a slab, 6 runs (64 to 78 atoms): 23 to 362 s each on 16 vCPUs (AMD EPYC, Intel Xeon).", "rev-vdW-DF2 single point on a slab, with a search for lower electronic states, 3 runs (64 to 78 atoms): 12 to 1,324 s each on 16 vCPUs (AMD EPYC, Intel Xeon).", "r²SCAN+rVV10 single point on a slab, with a search for lower electronic states, 2 runs (64 to 78 atoms): 68 to 320 s each on 16 vCPUs (AMD EPYC, Intel Xeon).", "optB88-vdW single point on a slab, with a search for lower electronic states, 2 runs (64 to 78 atoms): 25 to 48 s each on 16 vCPUs (AMD EPYC).", "RPBE single point on a slab, with a search for lower electronic states, 2 runs (64 to 78 atoms): 17 to 31 s each on 16 vCPUs (AMD EPYC).", "rev-vdW-DF2 force constants of an adsorbate by finite differences in the DFT code, 3 runs (78 atoms): 258 to 515 s each on 16 vCPUs (AMD EPYC)."]}